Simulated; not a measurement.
{"material": "amorphous SiO₂/largely crystalline HfO₂ with an oxide layer of 75% Ho and 25% U", "family": "dipole layers between amorphous silica and largely crystalline hafnia", "design": {"dopant": "U", "codopant": "Ho", "share": 75}, "added_cations_1e14_per_cm2": {"Ho": 5.44, "U": 1.81}, "method": "Learned potentials made this structure. NEP89 quenched the two films, and PET-MAD relaxed them, and then, with every mass set to 25 u, melted the middle of the stack at 5000 K, held it at 3200 K for 4.5 ps, cooled it to 1400 K in 9 ps and then to 100 K, and relaxed it. r²SCAN in our DFT code at 500 eV (PAW, Γ point, dipole correction) then relaxed it for up to 12 steps, towards 0.12 eV/Å. Atoms tagged 0 stayed where the potentials put them, and those tagged 2 moved as one body. The undoped stacks' and crystalline oxides' values were calculated beforehand in our DFT code, with the same PAW files. A threshold shift is the vacuum step of a blank, which is the same stack with a layer of HfO₂, less this stack's. The learned potential is poor for open 4f shells, so it melted Y in place of Ho, and only the DFT relaxation tells the two apart. There Ho is trivalent, with its 4f electrons held in the core, so their levels are left out of the gap.", "check_against_measurements": "This method missed its check: for six elements, differences between mean shifts were 0.32 V off, where 0.25 was allowed and predicting no change gives 0.44. That supports a large change's direction, and not its size. The other quantities are unchecked. No measured shift was compared for Ho. No measured shift was compared for U.", "limits": "There is no silicon channel, gate metal or fixed charge, and the layer was put at the interface by hand. The potentials have no explicit long-range electrostatics. PET-MAD's energies favour large dipoles more than r²SCAN's do, so it probably exaggerates differences between layers. The slab's free faces can set its gap. The melt's height is fixed by an assumed volume for each oxide, which the added thickness mostly repeats.", "note": "This is one small glass. Its step scatters from glass to glass by 0.6 to 1.2 V, depending on the layer, so only the mean of many is a prediction. A state's shares are as our DFT code divides it among the atoms, and another division would give other shares.", "caution": "Some of these results are doubtful; see the notes after them.", "zero_of_the_shifts": "The blank only adds HfO₂ to HfO₂, which should shift nothing, yet its vacuum step lies 0.26 ± 0.05 V from that of the stack with no layer, for an unknown cause. So the zero of these shifts is unsure by about that much, and those from the blank were mostly more negative than the measured ones. This layer's mean shift is negative from the blank and positive from the stack with no layer, so the calculation doesn't show which way it moves a threshold.", "threshold_shift_of_all_cells_V": {"mean": -0.225, "standard_error": 0.073, "cells": 126, "mean_from_the_stack_with_no_layer": 0.042}, "r2SCAN": {"vacuum_step_hafnia_less_silica_eV": -1.318, "slab_gap_eV": 2.235, "highest_filled_state_shares": {"Si": 0.0, "O": 0.85, "Hf": 0.03, "Ho": 0.01, "U": 0.11}, "lowest_empty_state_shares": {"Si": 0.0, "O": 0.09, "Hf": 0.0, "Ho": 0.0, "U": 0.91}, "threshold_shift_V": -0.595, "largest_force_left_eV_per_angstrom": 0.224, "dopants": {"Ho": {"effective_coordination_number": 5.46, "oxygen_bond_angstrom": 2.265, "share_of_its_oxygens_on_Si": 0.47, "share_of_its_oxygens_on_Hf": 0.53}, "U": {"effective_coordination_number": 3.78, "oxygen_bond_angstrom": 1.961, "share_of_its_oxygens_on_Si": 0.22, "share_of_its_oxygens_on_Hf": 0.44}}, "Si_O_Si_bridges": 40, "oxygens_on_one_Si": 16, "O_O_bonds": 0}, "structure_from_the_learned_potentials": {"cell_angstrom": [10.5, 10.5, 30.0], "elements": "Si Si O O O O Si Si O Si Si Si O O Si O O O O O Si Si Si O Si Si O O Si Si O Si O O O O O Si Si O O O O O O O O O O O Si O Si O O O Si O O O Si O O O O O O O O Si Si O O O O O O O O Hf Hf O Hf Hf O O Hf O O Hf Hf O O O Hf O O O O O O O Hf O O Hf Hf Hf Hf O O Hf Hf O O O Hf Hf O O O O O O Hf O O Hf Hf O O O O Hf O O Hf O O O Hf O Hf O Ho O O O O Ho O O O O U O O Ho Ho O O O Ho O U O Ho", "tags": "01010001011101111101010101100000111011110001101110110101101000011001101012222211222222211221121212121111111222211221222111212212121221111122111111111111111111111111111", "positions_angstrom": [[0.085, 1.847, 6.523], [1.116, 8.2, 9.57], [5.733, 1.923, 9.185], [1.61, 3.257, 11.811], [9.48, 2.924, 5.892], [9.494, 8.159, 6.463], [8.336, 3.964, 6.519], [2.027, 10.109, 11.923], [6.788, 7.422, 6.233], [2.96, 2.46, 11.472], [6.802, 2.112, 10.409], [9.842, 9.576, 15.765], [6.843, 3.628, 5.944], [6.88, 3.714, 10.879], [5.206, 7.658, 11.336], [3.896, 2.411, 12.804], [5.887, 6.209, 11.149], [0.529, 10.321, 12.481], [8.656, 5.58, 6.414], [1.896, 6.698, 14.108], [0.212, 9.227, 6.814], [0.002, 3.436, 11.852], [4.4, 2.756, 8.79], [9.876, 2.129, 12.718], [8.275, 7.118, 6.895], [8.818, 7.207, 9.966], [1.759, 8.956, 10.832], [4.267, 8.167, 5.452], [3.259, 9.254, 6.202], [3.869, 7.798, 8.57], [1.657, 8.867, 6.09], [5.261, 3.991, 6.205], [8.581, 3.409, 14.888], [8.376, 5.91, 10.845], [9.848, 0.406, 14.718], [4.216, 2.88, 5.58], [3.969, 7.452, 12.318], [9.751, 0.553, 13.077], [7.073, 5.176, 11.5], [3.637, 3.163, 10.163], [1.594, 2.156, 5.974], [10.28, 0.24, 6.327], [2.362, 7.375, 8.998], [4.771, 8.129, 9.863], [3.067, 9.815, 13.134], [8.092, 7.309, 8.515], [8.267, 1.72, 9.754], [2.604, 0.904, 11.118], [6.287, 1.254, 11.638], [3.715, 9.208, 7.772], [2.441, 3.776, 17.403], [8.384, 8.605, 10.653], [5.203, 6.975, 6.131], [8.283, 7.886, 13.201], [8.313, 3.641, 8.099], [8.352, 10.406, 12.594], [7.826, 8.935, 12.127], [0.012, 2.103, 8.124], [10.435, 7.151, 9.932], [4.516, 6.73, 7.57], [3.172, 1.799, 6.251], [5.078, 5.465, 5.505], [3.427, 1.845, 7.862], [10.147, 4.651, 12.821], [10.002, 3.482, 10.297], [3.462, 0.288, 5.694], [4.916, 3.97, 7.817], [3.066, 4.129, 18.932], [6.156, 8.875, 11.994], [9.313, 2.744, 8.993], [6.349, 5.342, 14.606], [0.502, 9.185, 8.432], [5.436, 1.484, 15.033], [4.312, 4.313, 22.736], [1.836, 2.558, 24.493], [4.645, 6.063, 24.547], [9.894, 2.556, 24.548], [1.836, 6.06, 24.494], [10.386, 8.162, 15.157], [9.583, 6.341, 19.313], [3.202, 9.56, 23.02], [7.085, 9.562, 24.492], [5.79, 7.809, 24.122], [0.538, 4.305, 24.123], [4.312, 0.811, 22.736], [1.784, 7.811, 22.535], [0.537, 7.807, 24.122], [5.485, 9.446, 20.621], [9.034, 2.386, 17.051], [0.54, 0.806, 24.123], [8.453, 9.559, 23.02], [7.879, 7.852, 18.762], [2.662, 9.602, 20.88], [9.564, 0.808, 22.735], [4.408, 2.432, 19.18], [7.035, 7.806, 22.535], [5.255, 8.136, 18.217], [1.836, 9.558, 24.493], [3.66, 2.765, 16.99], [7.086, 6.062, 24.495], [5.71, 2.533, 20.704], [1.133, 5.933, 18.707], [6.98, 4.244, 20.216], [10.345, 8.315, 19.942], [0.94, 3.196, 17.51], [9.371, 9.49, 18.584], [1.636, 4.509, 20.461], [3.201, 6.062, 23.021], [5.787, 0.809, 24.123], [4.644, 9.559, 24.547], [7.082, 2.558, 24.492], [4.107, 9.614, 19.194], [1.027, 6.746, 16.573], [9.895, 6.057, 24.545], [1.785, 4.31, 22.537], [2.79, 8.07, 18.918], [8.451, 2.556, 23.021], [8.452, 6.057, 23.02], [4.642, 2.563, 24.548], [8.059, 9.544, 20.85], [0.539, 2.839, 20.284], [5.476, 0.719, 18.709], [9.562, 4.305, 22.736], [8.237, 2.436, 20.732], [3.202, 2.562, 23.02], [7.034, 0.809, 22.536], [8.766, 4.412, 19.083], [5.787, 4.311, 24.124], [9.495, 2.337, 19.025], [7.032, 4.311, 22.537], [8.102, 6.166, 20.873], [1.785, 0.812, 22.535], [9.563, 7.808, 22.733], [6.732, 7.756, 20.39], [2.98, 0.846, 18.972], [3.009, 6.088, 20.835], [6.868, 0.705, 20.385], [10.491, 0.518, 19.525], [4.313, 7.811, 22.734], [9.894, 9.557, 24.547], [1.664, 1.015, 20.464], [8.306, 9.512, 16.399], [1.611, 7.666, 20.486], [3.006, 2.588, 20.906], [5.112, 0.441, 13.182], [0.316, 5.961, 20.966], [2.758, 7.829, 16.274], [6.101, 3.494, 18.431], [4.788, 5.737, 14.398], [3.938, 6.281, 18.58], [7.32, 6.364, 15.414], [2.686, 5.2, 16.648], [10.459, 5.282, 15.704], [5.124, 8.614, 14.885], [3.476, 7.659, 14.354], [6.118, 3.993, 15.468], [8.098, 0.713, 18.75], [6.833, 2.287, 16.618], [4.079, 3.301, 14.84], [1.627, 2.927, 14.94], [9.952, 7.422, 17.6], [5.739, 5.939, 19.924], [9.352, 6.282, 14.022], [7.174, 5.141, 13.155], [10.312, 3.102, 15.383], [0.143, 10.019, 17.094], [6.728, 8.116, 16.559]]}, "structure_after_r2SCAN": {"cell_angstrom": [10.5, 10.5, 30.0], "elements": "Si Si O O O O Si Si O Si Si Si O O Si O O O O O Si Si Si O Si Si O O Si Si O Si O O O O O Si Si O O O O O O O O O O O Si O Si O O O Si O O O Si O O O O O O O O Si Si O O O O O O O O Hf Hf O Hf Hf O O Hf O O Hf Hf O O O Hf O O O O O O O Hf O O Hf Hf Hf Hf O O Hf Hf O O O Hf Hf O O O O O O Hf O O Hf Hf O O O O Hf O O Hf O O O Hf O Hf O Ho O O O O Ho O O O O U O O Ho Ho O O O Ho O U O Ho", "tags": "01010001011101111101010101100000111011110001101110110101101000011001101012222211222222211221121212121111111222211221222111212212121221111122111111111111111111111111111", "positions_angstrom": [[0.085, 1.847, 6.523], [1.095, 8.169, 9.55], [5.733, 1.923, 9.185], [1.575, 3.193, 11.727], [9.48, 2.924, 5.892], [9.494, 8.159, 6.463], [8.336, 3.964, 6.519], [2.005, 10.144, 11.82], [6.788, 7.422, 6.233], [2.919, 2.406, 11.36], [6.8, 2.143, 10.403], [9.767, 9.812, 15.617], [6.843, 3.628, 5.944], [6.84, 3.77, 10.754], [5.227, 7.729, 11.241], [3.83, 2.312, 12.697], [5.879, 6.29, 10.908], [0.572, 10.577, 12.409], [8.656, 5.58, 6.414], [1.818, 6.998, 13.946], [0.212, 9.227, 6.814], [-0.0, 3.531, 11.739], [4.4, 2.756, 8.79], [9.75, 2.298, 12.622], [8.275, 7.118, 6.895], [8.834, 7.204, 9.951], [1.621, 8.906, 10.872], [4.267, 8.167, 5.452], [3.259, 9.254, 6.202], [3.869, 7.798, 8.57], [1.657, 8.867, 6.09], [5.261, 3.991, 6.205], [8.578, 3.976, 14.594], [8.377, 5.947, 10.878], [9.82, 0.654, 14.607], [4.216, 2.88, 5.58], [4.006, 7.457, 12.224], [9.735, 0.707, 12.966], [6.995, 5.23, 11.357], [3.627, 3.204, 10.134], [1.594, 2.156, 5.974], [10.28, 0.24, 6.327], [2.362, 7.375, 8.998], [4.759, 8.26, 9.814], [3.07, 9.84, 13.006], [8.092, 7.309, 8.515], [8.282, 1.739, 9.788], [2.608, 0.865, 10.916], [6.31, 1.354, 11.682], [3.715, 9.208, 7.772], [2.224, 4.118, 17.071], [8.474, 8.592, 10.693], [5.203, 6.975, 6.131], [8.138, 8.02, 13.294], [8.313, 3.641, 8.099], [8.384, 10.473, 12.502], [7.822, 8.998, 12.111], [0.012, 2.103, 8.124], [10.437, 7.079, 9.849], [4.516, 6.73, 7.57], [3.172, 1.799, 6.251], [5.078, 5.465, 5.505], [3.427, 1.845, 7.862], [10.211, 4.783, 12.664], [10.004, 3.585, 10.204], [3.462, 0.288, 5.694], [4.916, 3.97, 7.817], [2.845, 4.568, 18.576], [6.168, 8.946, 11.886], [9.313, 2.744, 8.993], [6.18, 5.304, 14.469], [0.502, 9.185, 8.432], [5.216, 1.452, 14.996], [4.04, 4.755, 22.343], [1.564, 3.0, 24.1], [4.373, 6.505, 24.154], [9.622, 2.998, 24.155], [1.564, 6.502, 24.101], [10.378, 8.478, 14.941], [9.298, 6.744, 18.887], [2.93, 10.002, 22.627], [6.813, 10.003, 24.099], [5.518, 8.251, 23.729], [0.266, 4.747, 23.73], [4.04, 1.253, 22.344], [1.512, 8.252, 22.142], [0.265, 8.248, 23.729], [5.257, 9.909, 20.281], [8.85, 2.642, 16.656], [0.268, 1.248, 23.73], [8.181, 10.001, 22.627], [7.71, 8.264, 18.458], [2.403, 10.046, 20.509], [9.292, 1.249, 22.342], [4.135, 2.87, 18.864], [6.763, 8.248, 22.142], [5.17, 8.524, 17.966], [1.564, 10.0, 24.1], [3.425, 3.058, 16.754], [6.814, 6.504, 24.102], [5.436, 2.958, 20.395], [1.03, 6.511, 18.305], [6.707, 4.664, 19.845], [10.113, 8.673, 19.415], [0.703, 3.585, 17.256], [9.019, 10.025, 18.396], [1.409, 4.952, 20.088], [2.929, 6.504, 22.628], [5.515, 1.251, 23.73], [4.372, 10.001, 24.154], [6.81, 3.0, 24.099], [3.914, 10.044, 18.828], [0.811, 7.018, 16.186], [9.623, 6.499, 24.152], [1.513, 4.751, 22.144], [2.634, 8.54, 18.598], [8.179, 2.998, 22.628], [8.18, 6.499, 22.627], [4.37, 3.004, 24.156], [7.864, 10.038, 20.415], [0.298, 3.291, 19.929], [5.251, 1.176, 18.326], [9.29, 4.747, 22.344], [7.983, 2.875, 20.381], [2.93, 3.003, 22.627], [6.762, 1.25, 22.143], [8.494, 4.802, 18.71], [5.515, 4.752, 23.731], [9.267, 2.851, 18.662], [6.76, 4.753, 22.144], [7.801, 6.579, 20.473], [1.513, 1.253, 22.142], [9.291, 8.25, 22.34], [6.403, 8.121, 19.965], [2.753, 1.26, 18.633], [2.757, 6.531, 20.464], [6.594, 1.176, 20.052], [10.187, 1.001, 19.227], [4.041, 8.253, 22.341], [9.622, 9.999, 24.154], [1.413, 1.446, 20.089], [8.196, 9.808, 16.191], [1.374, 8.09, 20.075], [2.741, 3.021, 20.53], [5.076, 0.449, 13.14], [0.066, 6.364, 20.521], [2.783, 7.954, 16.154], [5.872, 3.846, 18.106], [4.61, 5.677, 14.287], [3.613, 6.743, 18.074], [7.099, 6.336, 15.295], [2.491, 5.485, 16.277], [10.517, 5.445, 15.28], [5.153, 8.661, 14.718], [3.479, 7.752, 14.227], [6.045, 3.862, 15.153], [7.784, 1.246, 18.371], [6.557, 2.27, 16.582], [3.958, 3.3, 14.641], [1.536, 3.01, 14.771], [9.392, 7.174, 16.949], [5.454, 6.329, 19.487], [9.058, 6.208, 13.854], [6.999, 5.238, 13.0], [10.205, 3.325, 15.089], [0.016, 10.11, 17.008], [6.817, 8.188, 16.35]]}, "notes_on_the_results": {"known_limit": "Where our DFT code holds a lanthanide's 4f shell in the core, it uses pslibrary's PAW files with an added f projector. That projector was set by agreement with VASP, so a repeat in VASP isn't wholly independent. "}, "run_times": ["melt and quench of 2 cells with the learned potential PET-MAD, 64 runs (167 atoms): 2,405 to 5,706 s each on 4 vCPUs (AMD EPYC, Intel Xeon).", "r²SCAN relaxation in our DFT code, 128 runs (167 atoms): 357 to 2,439 s each on 16 vCPUs (AMD EPYC, Intel Xeon).", "HSE06 single point in our DFT code, 4 runs (167 atoms): 671 to 1,507 s each on 16 vCPUs (AMD EPYC, Intel Xeon)."]}